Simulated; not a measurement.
{"formula": "LiInTe2", "space_group": "I-42d", "property": "Seebeck coefficient against doping and temperature", "of": {"carriers": "electrons"}, "method": {"name": "Boltzmann equation at a constant relaxation time, on HSE06's bands with spin–orbit coupling, as our own script fitted them to its levels and r²SCAN's", "program": "The DFT code and BoltzTraP2 26.3.1", "known_error": "In our only tests with gaps over 1 eV in r²SCAN, on three oxides and TiCoSb, whose gaps reach 2.2 eV, it fell short of all 14 measured coefficients, typically by a third."}, "notes": ["BoltzTraP2 interpolated the bands from 135 k-points that symmetry leaves distinct, and misses further points near the edges by about 1 meV.", "Each mass is that of one parabolic band with as many electrons and the same conductivity or Seebeck coefficient.", "The values without an axis are for grains of all orientations side by side.", "While one sign of carrier conducts, the coefficient depends on how the relaxation time changes with energy, and not on its length. The second set of values has scattering in proportion to the density of states, which in doped crystals missed measurements by more, nearly always falling short, and sometimes had the wrong sign.", "Doping only moves the Fermi level in the static crystal's bands, which is crude at 10²¹ per cm³. Phonon drag and polarons are left out, and whether the crystal can be so doped or so heated isn't calculated.", "The remaining notes are on the crystal's structure and ground state.", "The gap in r²SCAN+rVV10 is typically 20 to 30% too narrow, by our tests.", "With spin–orbit coupling a gap in r²SCAN+rVV10 is usually too narrow, so it needn't be nearer the real one than the gap without."], "values": {"net_doping_per_cm3": [1e+18, 1e+19, 1e+20, 1e+21], "seebeck_coefficient_microvolt_per_K": {"300 K": [-316, -145, -90, -55], "600 K": [-479, -296, -177, -99], "900 K": [-612, -418, -253, -131]}, "seebeck_coefficient_with_scattering_by_density_of_states_microvolt_per_K": {"300 K": [-253, -82, 40, 6], "600 K": [-358, -168, -12, 7], "900 K": [-449, -254, -77, 4]}, "seebeck_coefficient_by_axis_microvolt_per_K": {"a": {"300 K": [-317, -148, -98, -57], "600 K": [-489, -307, -188, -103], "900 K": [-625, -431, -264, -135]}, "c": {"300 K": [-311, -138, -64, -46], "600 K": [-448, -263, -135, -78], "900 K": [-564, -371, -207, -105]}}, "conductivity_over_relaxation_time_1e18_per_ohm_m_s": {"300 K": [0.11, 0.99, 6.1, 32], "600 K": [0.073, 0.68, 5.0, 30], "900 K": [0.047, 0.46, 3.9, 27]}, "conductivity_over_relaxation_time_by_axis_1e18_per_ohm_m_s": {"a": {"300 K": [0.11, 1.1, 7.0, 41], "600 K": [0.081, 0.77, 5.9, 38], "900 K": [0.055, 0.54, 4.8, 34]}, "c": {"300 K": [0.093, 0.84, 4.3, 13], "600 K": [0.056, 0.52, 3.2, 12], "900 K": [0.03, 0.29, 2.3, 11]}}, "fermi_level_above_the_conduction_band_bottom_eV": {"300 K": [-0.03, 0.06, 0.19, 0.36], "600 K": [-0.14, -0.01, 0.14, 0.34], "900 K": [-0.3, -0.12, 0.07, 0.3]}, "conductivity_mass_in_electron_masses": {"300 K": [0.26, 0.29, 0.46, 0.88], "600 K": [0.39, 0.41, 0.56, 0.95], "900 K": [0.6, 0.62, 0.71, 1.1]}, "seebeck_mass_in_electron_masses": {"300 K": [0.25, 0.27, 0.69, 1.9], "600 K": [0.45, 0.49, 0.84, 1.8], "900 K": [0.83, 0.86, 1.1, 1.7]}, "highest_power_factor_over_relaxation_time_1e10_W_per_m_K2_s": {"300 K": 9.8, "600 K": 29, "900 K": 46}, "doping_at_that_power_factor_per_cm3": {"300 K": 1e+21, "600 K": 1e+21, "900 K": 1e+21}, "seebeck_coefficient_at_that_power_factor_microvolt_per_K": {"300 K": -55, "600 K": -99, "900 K": -133}, "with_a_coefficient_of_at_least_100_microvolt_per_K": {"highest_power_factor_over_relaxation_time_1e10_W_per_m_K2_s": {"300 K": 2.7, "600 K": 29}, "doping_at_that_power_factor_per_cm3": {"300 K": 3e+19, "600 K": 1e+21}, "seebeck_coefficient_at_that_power_factor_microvolt_per_K": {"300 K": -100, "600 K": -101}}, "gap_of_these_bands_eV": 2.04}, "structure": {"cell": {"a": 6.441, "c": 12.598}, "sites": [["Li", "4a", 0, 0, 0], ["In", "4b", 0, 0, 0.5], ["Te", "8d", 0.2422, 0.25, 0.125]], "relaxed_in": "r²SCAN+rVV10", "starting_structure": "a calculated one from the Materials Project"}, "ground_state": {"method": "r²SCAN+rVV10", "program": "dft", "energy_above_hull_meV_per_atom": 0, "magnetic_order": "none"}, "notes_on_the_results": {"notes": ["The bands are r²SCAN's, corrected by a fit to HSE06's own levels at 41 k-points. Near the edges the fit misses a point that is left out of it by about 1 meV, on average.", "The bands have a gap of 2.04 eV, against a gap of 1.71 eV in r²SCAN with spin–orbit coupling.", "Within 0.3 eV of their bottom, the conduction bands have minima at Γ (one valley), at the zone-boundary point k = (0.5, 0.5, 0) (2 valleys, 0.16 eV higher) and at the zone-boundary point k = (0, 0, 1) (one valley, in one spin–orbit branch, 0.27 eV higher). Here k is in the reciprocal axes of the conventional cell. Valleys with a barrier of under 15 meV between them count as one. Where the coupling parts the spins, a valley that is named for a point may lie beside it.", "The highest power factor is sought among the dopings of 10¹⁷ to 10²¹ per cm³ that give the coefficient the carriers' own sign, and leave the Fermi level within 0.5 eV of the gap. At 300 and 600 K it is still rising at one of those limits. At 300 and 600 K its coefficient is under 100 μV/K in size, so the carriers' own conduction of heat would leave a poor thermoelectric."]}, "run_times": {"this_property": ["r²SCAN single point, 2 runs (8 atoms): 10 s (32 k-points) and 13 s (147 k-points) on 4 vCPUs (Intel Xeon).", "r²SCAN single point with band energies, 2 runs (8 atoms, 32 k-points): 7 s (bands at 3 k-points) and 23 s (bands at 39 k-points) on 4 vCPUs (Intel Xeon).", "r²SCAN+SOC single point with band energies, 3 runs (8 atoms, 32 k-points): from 9 s (bands at 51 k-points) to 36 s (bands at 96 k-points) on 16 vCPUs, summing to 64 s.", "r²SCAN+SOC single point with band energies, 2 runs (8 atoms, 32 k-points): 11 s (bands at 4 k-points) and 18 s (bands at 5 k-points) on 4 vCPUs.", "Gaussian-process model of a hybrid's correction to the bands, 3 runs: 1 to 2 s each on 4 vCPUs (AMD EPYC), summing to 4 s.", "HSE06+SOC single point with band energies, 2 runs (8 atoms, 16 k-points, light settings): 73 s (bands at 16 k-points) and 2.4 min (bands at 20 k-points) on 16 vCPUs.", "BoltzTraP2, band interpolation and Boltzmann transport (8 atoms, 16 bands, 135 irreducible k-points): 8 s on 4 vCPUs (AMD EPYC).", "BoltzTraP2, band interpolation and search for valleys (8 atoms, 16 bands, 135 irreducible k-points): 7 s on 4 vCPUs (AMD EPYC).", "Together these used 81 vCPU-minutes."]}}